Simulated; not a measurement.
{"formula": "SrZr4(PO4)6", "space_group": "R-3", "property": "band gap under pressure", "method": {"name": "r²SCAN, from cells of slightly less and more volume with the shape and atoms relaxed, at 0 K", "program": "dft", "known_error": "In our tests of r²SCAN on nine mostly stiff crystals without moments, the gap's dE/d ln V was on average 1.0 eV from the measured one and its dE/dP 7 meV per GPa, though a soft crystal's error per GPa can be many times that."}, "notes": ["The remaining notes are on the crystal's structure and ground state.", "The gap in r²SCAN is typically 20 to 30% too narrow, by our tests."], "caution": "Some of these results are doubtful; see the notes after them.", "structure": {"cell": {"a": 8.738, "c": 23.458}, "sites": [["Sr", "3a", 0, 0, 0], ["Zr", "6c", 0, 0, 0.1496], ["Zr", "6c", 0, 0, 0.3559], ["P", "18f", 0.0083, 0.2907, 0.7476], ["O", "18f", 0.0025, 0.1822, 0.0881], ["O", "18f", 0.0035, 0.8086, 0.1972], ["O", "18f", 0.0568, 0.2201, 0.4029], ["O", "18f", 0.0652, 0.2187, 0.6975]], "relaxed_in": "r²SCAN", "starting_structure": "a calculated one from the Materials Project"}, "values": {"gap_slope_with_pressure_meV_per_GPa": null, "gap_slope_with_log_volume_eV": null, "least_direct_gap_slope_with_log_volume_eV": null, "hydrostatic_bulk_modulus_GPa": 60.1}, "ground_state": {"method": "r²SCAN", "program": "dft", "energy_above_hull_meV_per_atom": 0, "band_gap_eV": 5.21, "magnetic_order": "none"}, "notes_on_the_results": {"notes": ["With 2% less and more volume (steps of 0.02 in ln V), and the shape and atoms relaxed, the pressure changes by +1.05 and −1.36 GPa, which is a bulk modulus of 60.1 GPa. Each 1% of volume changes a by 0.49% and c by 0.02%.", "The r²SCAN gap changes by +75 meV when squeezed and by −131 meV when stretched. Those make no single slope. The squeezed side alone gives a dE/d ln V of −3.76 eV and the stretched side −6.54, and neither counts as a result.", "The least direct gap changes by +74 meV when squeezed and by −100 meV when stretched. Those make no single slope. The squeezed side alone gives a dE/d ln V of −3.69 eV and the stretched side −4.99, and neither counts as a result."]}, "run_times": {"this_property": ["r²SCAN relaxation in a fixed cell, 7 runs (35 atoms, 98 k-points): from 20 s (3 steps) to 34 s (6 steps) on 16 vCPUs (AMD EPYC), summing to 3.0 min.", "r²SCAN single point with band energies, 3 runs (35 atoms, 25 k-points): from 13 s (bands at 32 k-points) to 13 s (bands at 31 k-points) on 16 vCPUs (AMD EPYC), summing to 39 s.", "Together these used 59 vCPU-minutes."]}}